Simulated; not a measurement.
{"formula": "MgIn4Sn", "space_group": "C2/c", "property": "Mössbauer parameters", "of": {"nucleus": "119Sn"}, "method": {"name": "r²SCAN", "program": "dft", "known_error": "In our tests its isomer shifts missed 27 measured ones by 0.12 mm/s on average, and its splittings were typically a quarter off, and too large for tin(II)."}, "notes": ["The parameters are for atoms at rest. Velocities are for the γ ray of 23.87 keV. The splitting has the sign of eQVzz, for the excited level's tabulated quadrupole moment Q of −132 mb (Stone, IAEA, INDC(NDS)-0833, 2021).", "The isomer shift is against CaSnO₃ or SnO₂, from the density at the nucleus by a straight line that is fitted to the measured shifts of 27 sites. How well it ranks similar crystals hasn't been tested.", "Spin–orbit coupling is left out, which can move the gradients at and beside In and Sn. In our tests it moved some heavy elements' by next to nothing, and Bi's in Bi₂Se₃ by over half.", "The remaining notes are on the crystal's structure and ground state.", "r²SCAN puts grey tin, the reference for Sn, about 0.1 eV per atom too far below white tin, the metal (against the real difference in Mehl et al., arXiv:2010.07168). So a metal's formation energy can be about 0.1 eV too high for each Sn atom, as our fit to measured intermetallics also finds, with a wide scatter. That changes its energy above the hull only where elemental Sn is a competing phase."], "values": {"sites": {"Sn": {"isomer_shift_mm_per_s": 2.59, "quadrupole_splitting_mm_per_s": 0.79, "Vzz_1e21_V_per_m2": -9.25, "asymmetry": 0.43, "Vzz_axis": "towards a neighbouring Mg"}}}, "structure": {"cell": {"a": 6.2, "b": 17.702, "c": 5.644, "beta": 96.55}, "sites": [["Mg", "4e", 0, 0.2025, 0.25], ["In", "8f", 0.2485, 0.0413, 0.2492], ["In", "8f", 0.2493, 0.137, 0.7474], ["Sn", "4e", 0, 0.7017, 0.25]], "relaxed_in": "r²SCAN", "starting_structure": "a calculated one from the Alexandria database"}, "ground_state": {"method": "r²SCAN", "program": "dft", "energy_above_hull_meV_per_atom": 56, "magnetic_order": "none"}, "notes_on_the_results": {"notes": ["By Löwdin's projections, Sn's valence shell holds 1.60 s and 2.78 p electrons, of which the p orbital along the axis of Vzz holds 1.06 electrons, and the two across it 0.86 each on average. These counts move charge from anions to cations, so they compare only between sites with like neighbours, and to about 0.03 electron. In our tests such counts followed large changes of a gradient, but not always those of about 10%. In a few test crystals an s electron was worth about +3.6 mm/s of shift, and a p electron −0.4."]}, "run_times": {"this_property": ["r²SCAN single point with electric field gradients, 2 runs (12 atoms): 16 s (320 k-points) and 24 s (600 k-points) on 16 vCPUs (AMD EPYC).", "r²SCAN single point (12 atoms, 320 k-points): 26 s on 16 vCPUs (AMD EPYC).", "Together these used 18 vCPU-minutes."]}}